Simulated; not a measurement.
{"formula": "AgGaSnTe4", "space_group": "I-4", "property": "refractive index and optical absorption", "method": {"name": "r²SCAN with spin–orbit coupling, by independent particles, with the shift that would give HSE06's gap without the coupling, and without excitons, local fields or phonons", "program": "dft", "known_error": "In our tests it missed 15 measured gaps of compounds of Tl, Pb or Bi by 0.4 eV on average, mostly too low, and eight refractive indices were 4% too high."}, "notes": ["Each transition is smeared by 0.1 eV, which limits how well an onset is placed.", "The onsets share the error of HSE06's gap. In our tests on 80 compounds of Cu or Ag, HSE06 missed the measured gap by 0.35 eV on average, and was usually too narrow.", "The remaining notes are on the crystal's structure and ground state.", "r²SCAN+rVV10 puts Cu's and Ag's filled d levels too high, so such a compound's gap is typically 0.6 to 1.1 eV too narrow, and can close.", "With spin–orbit coupling a gap in r²SCAN+rVV10 is usually too narrow, so it needn't be nearer the real one than the gap without."], "values": {"refractive_index_at_long_wavelengths": 3.21, "electronic_permittivity": 10.3, "refractive_index_at_589_nm": 3.77, "refractive_index_at_589_nm_by_polarisation": {"across c": 3.76, "along c": 3.81}, "birefringence_at_long_wavelengths": 0.022, "birefringence_at_589_nm": 0.047, "abbe_number": null, "onset_of_direct_absorption_at_1_per_μm_eV": 1.32, "onset_above_band_gap_eV": 0.35, "onset_of_direct_absorption_at_10_per_μm_eV": 1.81, "direct_absorption_at_589_nm_per_μm": 26, "efficiency_of_an_ideal_solar_cell_0.5_μm_thick_by_direct_absorption_percent": 22.0}, "structure": {"cell": {"a": 6.221, "c": 11.883}, "sites": [["Ag", "2a", 0, 0, 0], ["Ga", "2c", 0, 0.5, 0.25], ["Sn", "2b", 0, 0, 0.5], ["Te", "8g", 0.2374, 0.2626, 0.6422]], "relaxed_in": "r²SCAN+rVV10", "starting_structure": "a guess, made by putting other elements into another crystal's structure, and relaxing or resizing it with learned potentials"}, "ground_state": {"method": "r²SCAN+rVV10", "program": "dft", "energy_above_hull_meV_per_atom": 11, "magnetic_order": "none"}, "notes_on_the_results": {"notes": ["Every transition is moved up by 0.37 eV, which without the coupling would make the least direct gap 1.45 eV, as in HSE06. The coupling narrows r²SCAN's least direct gap by 0.25 eV, to 0.83 eV, which the shift makes 1.20 eV. It narrows r²SCAN's band gap by 0.23 eV, and the same change turns the 1.20 eV in HSE06 into 0.97 eV.", "Some polarisation reaches 1 per μm at 1.30 eV, and at 1.50 eV all of them do, a spread of 0.20 eV. By axis, it is first reached at 1.30 eV across c and 1.50 eV along c.", "Up to 8 eV, the mean ε₂, smoothed, has peaks of 9.5 at 2.3 eV and 12 at 4.4 eV.", "Light of 589 nm lies above the direct gap, so the index there is the real part of a complex one, which we haven't tested and which can change fast with the wavelength. The mean index doesn't rise from 656 nm to 486, where it is 4.20 and 3.18, so it has no Abbe number.", "Sunlight (AM1.5G) offers 49.8 mA/cm² above the band gap of 0.97 eV, of which a film 500 nm thick on a mirror, with no reflection at its front, absorbs 35.5 by direct transitions. With only the radiative loss of a perfect absorber with that gap, a film's efficiency would be 22.0%.", "Without the coupling, by the same functional and shift, absorption would reach 1 per μm at 1.52 eV, which is 0.32 eV above its band gap of 1.20 eV; the spread between polarisations would be 0.24 eV; at 589 nm the absorption would be 30 per μm and the index 4.17; a film's efficiency would be 23.4%."]}, "run_times": {"this_property": ["r²SCAN single point, 2 runs (7 atoms): 8 s (36 k-points) and 17 s (200 k-points) on 4 vCPUs (AMD EPYC).", "r²SCAN single point with band energies, 2 runs (7 atoms, 5×5×5 k-mesh): 10 s (bands at 6 k-points) and 30 s (bands at 87 k-points) on 4 vCPUs (AMD EPYC).", "HSE06 single point with band energies (7 atoms, 75 k-points, bands at 2 k-points): 48 s on 16 vCPUs (Intel Xeon).", "HSE06 single point (7 atoms, 75 k-points): 45 s on 16 vCPUs (AMD EPYC).", "r²SCAN+SOC single point with band energies (7 atoms, 75 k-points, with a search for the band edges over many further k-points): 19 s on 16 vCPUs (AMD EPYC).", "r²SCAN+SOC single point with independent-particle optics (7 atoms, 128 k-points, 3,456-point k-mesh for the optics, 82 empty bands): 37 min on 16 vCPUs (AMD EPYC).", "r²SCAN single point with independent-particle optics (7 atoms, 128 k-points, 3,456-point k-mesh for the optics, 41 empty bands): 3.2 min on 16 vCPUs (AMD EPYC).", "r²SCAN single point with independent-particle optics (7 atoms, 128 k-points, 41 empty bands): 2.7 min on 4 vCPUs (AMD EPYC).", "Together these used 11 vCPU-hours."]}}